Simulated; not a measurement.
{"formula": "Zr4RhAg", "space_group": "Cmmm", "property": "orbital make-up of the electronic states", "method": {"name": "r²SCAN, with Löwdin's projections of the states", "program": "our DFT code", "known_error": "In our tests on 61 crystals, our DFT code and VASP agreed within 0.05 eV on a centre and 1 point on a share nine times in ten, but another choice of orbitals often changes a share by 10 to 60% of itself, and typically moves a centre by 0.1 eV, or by 0.3 for an early metal's d and 0.7 for a metal's p."}, "notes": ["Our DFT code projects the states on free atoms' orbitals, made orthogonal by Löwdin's method, and our own script averages over energy, so counts and shares are approximate.", "A shell's centre is the mean energy of the middle 80% of its filled states, over all its element's atoms, and its marks are the means around their 10% and 90% points. Its count includes its share of the bonds, so a formally empty shell has one too.", "Energies are from the Fermi level, and states are counted down to −12 eV, or −17 for Zr 4d. A shell may have gaps between its marks, so its centre is a mean and needn't be a level. Weight in a distant band can pull a mark far out, and the centre too.", "Densities of states are of both spins, and are converged to about 5%, except beside narrow peaks and in dips. Those at the Fermi level are averaged over about 0.1 eV, so beside a steep edge they take in its tail.", "The rest of the states lies in shells that aren't named, such as most elements' outer s, or in no orbital, as between the atoms. Most metals' empty p shells aren't projected on, so their neighbours' counts and shares take in part of that weight."], "structure": {"cell": {"a": 4.71, "b": 10.906, "c": 4.714}, "sites": [["Zr", "4i", 0, 0.3433, 0], ["Zr", "4j", 0, 0.1568, 0.5], ["Rh", "2a", 0, 0, 0], ["Ag", "2c", 0.5, 0, 0.5]], "relaxed_in": "r²SCAN", "starting_structure": "a calculated one from the Open Quantum Materials Database"}, "values": {"filled_shells": {"Zr 4d": {"electrons_per_atom": 3.1, "centre_eV": -1.64, "lower_mark_eV": -4.0, "upper_mark_eV": -0.4}, "Rh 4d": {"electrons_per_atom": 8.3, "centre_eV": -2.83, "lower_mark_eV": -3.6, "upper_mark_eV": -1.4}, "Ag 4d": {"electrons_per_atom": 9.7, "centre_eV": -5.75, "lower_mark_eV": -5.9, "upper_mark_eV": -4.9}}, "states_at_the_fermi_level_per_eV_per_atom": 0.49, "mean_states_per_eV_per_atom_in_ranges_from_the_fermi_level": {"−1.5 to 0 eV": 1.0, "−0.3 to 0 eV": 0.64, "0 to 0.3 eV": 0.45, "0 to 1.5 eV": 1.0}, "shares_at_the_fermi_level_percent": {"Zr 4d": 67, "Rh 4d": 12, "Ag 4d": 2, "the rest": 19}, "states_at_the_fermi_level_per_eV_per_atom_of_its_element": {"Zr 4d": 0.49, "Rh 4d": 0.36, "Ag 4d": 0.051}}, "ground_state": {"method": "r²SCAN", "program": "our DFT code", "energy_above_hull_meV_per_atom": 27, "magnetic_order": "none"}, "notes_on_the_results": {"notes": ["Within 1.5 eV of the Fermi level the density of states, per eV and atom and averaged over about 0.1 eV, is highest (1.90) at −0.85 eV. It stays above half of that from −1.13 to −0.58 eV. Within 1.5 eV of the Fermi level it is lowest (0.41) at +0.10 eV.", "The remaining notes are on the crystal's structure and ground state.", "The crystal lies 27 meV per atom above another structure of this formula, one from OQMD in space group P4/mmm."]}, "run_times": {"this_property": ["Our DFT code, r²SCAN single point with density of states (6 atoms, 8×8×8 k-mesh, 3,150-point k-mesh for the density of states): 13 s on 16 vCPUs (AMD EPYC)."]}}